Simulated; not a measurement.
{"formula": "Na2Np2VS6", "space_group": "C2/m", "property": "effective masses", "method": {"name": "r²SCAN without spin–orbit coupling or phonons, as the bare bands' conductivity masses, averaged over each edge's carriers at 300 K", "program": "The DFT code and BoltzTraP2 26.3.1"}, "notes": ["A carrier's mass is the harmonic mean over directions.", "The distance to the next band is the least at one k-point, among the states within 0.1 eV of the edge.", "A density-of-states mass is that of one band with both spins which would hold as many carriers.", "The moments are held in their order, which a real crystal may have lost at 300 K. Another order, even of nearly the same energy, can halve or double a heavy mass.", "Values are capped at 50 mₑ. A heavier mass is only rough, and the interpolation's noise can make it far too light.", "In reality an actinide's 5f bands are much changed by spin–orbit coupling and by correlation, which are left out, so the figures for any edge that is made of them are only a rough guide.", "Coordinates of k are in the reciprocal axes of the conventional cell.", "The remaining notes are on the crystal's structure and ground state.", "A partly filled 5f shell has several states in r²SCAN, and a calculation can end in one that is up to 0.1 eV per atom above the lowest, with another gap and another ranking of the magnetic orders.", "The ground state's moments on neptunium are the spins alone, without the orbital moments that spin–orbit coupling brings. The real moments on neptunium, and their order, may be quite different, or they may vanish.", "r²SCAN puts the filled 5f levels of neptunium too high and the empty ones too low, so the real gap may be much wider than r²SCAN's.", "r²SCAN can choose the wrong magnetic order, or give one to a crystal that really has none."], "caution": "Some of these results are doubtful; see the notes after them.", "values": {"electron_mass_mₑ": 10, "electron_masses_by_direction_mₑ": {"along b": 6.4, "along a": 7.6, "normal to the ab plane": "over 50"}, "electron_density_of_states_mass_mₑ": 9.9, "effective_density_of_conduction_states_at_300_K_per_cm3": 7.9e+20, "conduction_bottom_at": "Γ", "distance_to_the_next_conduction_band_of_its_spin_eV": 0.0, "distance_to_the_conduction_bottom_of_the_other_spin_eV": 0.88, "hole_mass_mₑ": 7.6, "hole_masses_by_direction_mₑ": {"at 17° from [10−1]": 6.4, "along b": 6.5, "at 14° from [101]": 12}, "hole_density_of_states_mass_mₑ": 4.1, "effective_density_of_valence_states_at_300_K_per_cm3": 2e+20, "valence_top_at": "zone-boundary point k = (0, 0, 0.5)", "distance_to_the_next_valence_band_of_its_spin_eV": 0.09, "distance_to_the_valence_top_of_the_other_spin_eV": 1.64}, "structure": {"cell": {"a": 6.717, "b": 11.511, "c": 7.052, "beta": 108.23}, "sites": [["Na", "4g", 0, 0.1668, 0], ["Np", "4h", 0, 0.3344, 0.5], ["V", "2c", 0, 0, 0.5], ["S", "4i", 0.2387, 0, 0.2839], ["S", "8j", 0.2301, 0.1605, 0.7178]], "relaxed_in": "r²SCAN", "starting_structure": "a calculated one from the Alexandria database"}, "ground_state": {"method": "r²SCAN", "program": "dft", "energy_above_hull_meV_per_atom": 50, "magnetic_order": "ferromagnetic", "kind_of_order_is_decided_in_this_method": false}, "notes_on_the_results": {"notes": ["The conduction band comes within 0.02 eV of its bottom at the zone-boundary point k = (0, 0, 0.5) too.", "Electrons, whose edge lies at Γ: 6.40 mₑ along b, 7.60 along a and 200 normal to the ab plane, with a harmonic mean of 10.2. Their band comes within 0.02 eV of that edge at the zone-boundary point k = (0, 0, 0.5), where the gap counts as direct. Their density-of-states mass, that of one band with both spins which would hold as many carriers as all their valleys do, is 9.94 mₑ. At the edge's own wavevector, the next band of its spin lies 0.02 eV higher. Among the states within 0.1 eV of the edge, that vertical distance falls to zero. The other spin's edge lies about 0.88 eV higher.", "HSE06 puts the valence top near k = (0, 0.67, 0.5), so the holes' masses may differ from these.", "The gap of these bands, 0.40 eV, is well under HSE06's, 1.44, so their edges may be other states than the real ones, or have other shapes.", "The real crystal may be a metal, without these band edges.", "The remaining notes are on the crystal's structure and ground state.", "The magnetic order is undecided, since the lowest states are too close to rank with confidence."], "on_the_method": {"known_error": "We have no test on magnets or on bands as narrow as its electrons' and holes', whose masses depend strongly on the functional, and whose real carriers often hop as small polarons."}}, "run_times": {"this_property": ["r²SCAN single point with band energies, 5 runs (11 atoms, 192 k-points, spin-polarised): from 27 s (bands at 27 k-points) to 1.9 min (bands at 320 k-points) on 16 vCPUs, summing to 5.3 min.", "BoltzTraP2, band interpolation and Boltzmann transport (11 atoms, 8 bands, 338 irreducible k-points): 8 s on 4 vCPUs (AMD EPYC).", "Together these used 86 vCPU-minutes."]}}